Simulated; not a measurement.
{"formula": "Cs2KGdAt6", "space_group": "Fm-3m", "property": "electric field gradients and quadrupole couplings", "method": {"name": "r²SCAN+rVV10", "program": "dft", "known_error": "In our tests on 74 crystals, none a known magnet or with a U, 83 quadrupole couplings lay typically 10% from the measured ones, but small ones can be far off, and in four salts with nearly degenerate d orbitals Fe's Mössbauer splittings were mostly 1.6 to 3 times too large."}, "notes": ["The gradients are for atoms at rest. Vzz is the tensor's principal value of largest size.", "Spin–orbit coupling is left out, which can move the gradients at and beside Gd and At. In our tests it moved some heavy elements' by next to nothing, and Bi's in Bi₂Se₃ by over half.", "We haven't compared a gradient at At with measurement, so the known error doesn't cover it.", "The gradients are those of the magnetic state, whose order, uneven filling of the orbitals or slight distortion can give a site a gradient or an asymmetry that the structure's symmetry forbids. Where it makes a site's atoms differ, the largest is given.", "The remaining notes are on the crystal's structure and ground state.", "Nearly all the compounds of At from which the hull is built are copies of like elements' compounds, so a missing competing phase is likelier than usual.", "Spin–orbit coupling, left out unless a result names it, is strong in At. In our r²SCAN tests it raised four astatides' formation energies by 0.2 eV per At atom, lowered KAtF₄'s by as much, and narrowed the astatides' gaps by up to 0.9 eV.", "The gap in r²SCAN+rVV10 is typically 20 to 30% too narrow, by our tests.", "With spin–orbit coupling a gap in r²SCAN+rVV10 is usually too narrow, so it needn't be nearer the real one than the gap without.", "r²SCAN+rVV10 can choose the wrong magnetic order, or give one to a crystal that really has none."], "caution": "The crystal's structure or ground state is in some doubt; see the notes after the results.", "structure": {"cell": {"a": 12.874}, "sites": [["Cs", "8c", 0.25, 0.25, 0.25], ["K", "4a", 0, 0, 0], ["Gd", "4b", 0.5, 0.5, 0.5], ["At", "24e", 0.259, 0, 0]], "relaxed_in": "r²SCAN+rVV10", "starting_structure": "a guess, made by putting other elements into another crystal's structure, with its cell estimated from like compounds, by learned potentials and a fit to DFT's volumes"}, "values": {"sites": {"Cs": {"Vzz_1e21_V_per_m2": 0.0}, "K": {"Vzz_1e21_V_per_m2": 0.0}, "Gd": {"Vzz_1e21_V_per_m2": 0.0}, "At": {"Vzz_1e21_V_per_m2": 19.8, "asymmetry": 0.0, "Vzz_axis": "along ⟨100⟩ (along its bonds to Gd and K)"}}}, "ground_state": {"method": "r²SCAN+rVV10", "program": "dft", "energy_above_hull_meV_per_atom": 59, "magnetic_order": "ferromagnetic", "kind_of_order_is_decided_in_this_method": false}, "notes_on_the_results": {"notes": ["Among the atoms of At, Vzz lies along 3 different directions.", "By Löwdin's projections, At's p orbital along the axis of Vzz holds 1.74 electrons, and the two across it 1.85 each on average. These counts move charge from anions to cations, so they compare only between sites with like neighbours, and to about 0.03 electron. In our tests an imbalance of under 0.2 electron followed the gradient poorly.", "The remaining notes are on the crystal's structure and ground state.", "The magnetic order is undecided, since the lowest states are too close to rank with confidence. The spins lie 9.1 Å or more apart and hardly couple, so they would be paramagnetic at all but the lowest temperatures."]}, "run_times": {"this_property": ["r²SCAN+rVV10 single point with electric field gradients (10 atoms, 4×4×4 k-mesh, spin-polarised): 76 s on 4 vCPUs (Intel Xeon).", "r²SCAN+rVV10 single point (10 atoms, 4×4×4 k-mesh, spin-polarised): 2.8 min on 4 vCPUs (Intel Xeon).", "Together these used 16 vCPU-minutes."]}}